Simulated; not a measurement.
{"formula": "La2Nb2O5Se2", "space_group": "I4/mmm", "property": "relaxed structure and formation energy", "method": {"name": "r²SCAN", "program": "dft", "known_error": "On oxides and halides in our tests, it missed measured formation enthalpies by 0.07 eV per atom and volumes by 1% on average. Its competing phases and elements may have used any of our builds. Put on one zero, their energies agreed within 0.13 meV per atom in nine of ten, but about one magnetic run in fifty ended in another state."}, "notes": ["A learned potential took the relaxation's first steps, and DFT finished it. No distortion of lower symmetry was looked for, except any that an order of spins or orbitals brings, so the crystal may be unstable against one.", "The hull is built from a list of measured and predicted phases of these elements, in the same method. Most of those were relaxed by a learned potential and then loosely by DFT, which in a few left the potential's cell as it was.", "In our tests the cohesive energies of 22 transition metals missed by 0.4 eV per atom on average, and a compound carries its elements' errors in proportion.", "The states at the Fermi level are averaged over about 0.1 eV.", "A label such as O1 counts that element's sites, in the structure's order.", "Our list of phases has no other structure of this formula, so none was compared.", "Without a U, r²SCAN can turn an insulating oxide or halide with moments into a metal.", "r²SCAN can give a metal moments that are too large, or that the real one lacks, and can choose the wrong order."], "caution": "Some of these results are doubtful; see the notes after them.", "values": {"formation_energy_eV_per_atom": -2.797, "energy_above_hull_meV_per_atom": 94, "cohesive_energy_eV_per_atom": 6.43, "band_gap_eV": 0.0, "states_at_fermi_level_per_eV_per_atom": 0.19, "unenhanced_sommerfeld_coefficient_mJ_per_K2_per_mol_of_atoms": 0.45, "density_g_per_cm3": 5.89, "volume_Å3_per_atom": 17.99, "magnetic_order": "ferromagnetic", "kind_of_order_is_decided_in_this_method": false, "net_moment_μB_per_formula_unit": 1.42, "dimensions_of_bonding": 3, "is_polar": false, "nearest_neighbours_Å": {"Nb–O": 1.89, "La–O": 2.58, "Nb–Se": 2.86}, "neighbours": {"La": "4 O at 2.58 Å and 5 Se (4 at 3.07 and 1 at 3.31 Å)", "Nb": "5 O (1 at 1.89 and 4 at 2.07 Å) and 1 Se at 2.86 Å [NbO₅Se octahedron, uneven bonds, angles 82 to 98°]", "O1": "2 Nb at 1.89 Å (180° apart)", "O2": "2 Nb at 2.07 Å (164° apart) and 2 La at 2.58 Å", "Se": "1 Nb at 2.86 Å and 5 La (4 at 3.07 and 1 at 3.31 Å)"}, "shortest_distances_of_other_pairs_Å": {"La–Nb": 3.44, "Nb–Nb": 3.77}, "lowest_mixture_of_other_formulas": [{"formula": "LaNbO4", "space_group": "C2/c", "share_of_atoms": 0.568, "formation_energy_eV_per_atom": -3.424, "structure_is_from": "the Materials Project"}, {"formula": "La8Nb7Se22", "space_group": "Ccc2", "share_of_atoms": 0.28, "formation_energy_eV_per_atom": -1.771, "structure_is_by_analogy": true}, {"formula": "LaNb3O6", "space_group": "P-62m", "share_of_atoms": 0.114, "formation_energy_eV_per_atom": -2.992, "structure_is_from": "our own calculations"}, {"formula": "La2OSe2", "space_group": "P2_1/c", "share_of_atoms": 0.038, "formation_energy_eV_per_atom": -2.876, "structure_is_from": "the Materials Project"}], "energy_above_that_mixture_meV_per_atom": 94}, "structure": {"cell": {"a": 4.095, "c": 23.597}, "sites": [["La", "4e", 0, 0, 0.3416], ["Nb", "4e", 0, 0, 0.0799], ["O", "2a", 0, 0, 0], ["O", "8g", 0, 0.5, 0.0922], ["Se", "4e", 0, 0, 0.2013]], "relaxed_in": "r²SCAN", "before_relaxation": {"source": "a calculated one from the Alexandria database", "space_group": "I4/mmm", "cell": {"a": 4.134, "c": 23.539}, "sites": [["La", "4e", 0, 0, 0.3419], ["Nb", "4e", 0, 0, 0.0814], ["O", "2a", 0, 0, 0], ["O", "8g", 0, 0.5, 0.0924], ["Se", "4e", 0, 0, 0.202]]}}, "notes_on_the_results": {"notes": ["Another state ties with parallel spins, which are shown by convention.", "Through its 4 O and 5 Se, La shares faces with 4 La and 4 Nb, edges with 4 La, and corners with 4 La and 1 Nb. Through its 5 O and 1 Se, Nb shares faces with 4 La, and corners with 1 La and 5 Nb (Nb–O–Nb 164 to 180°).", "The formation energy is relative to double hcp La, bcc Nb, O₂ molecules and trigonal Se.", "The magnetic order is undecided, since the lowest states are too close to rank with confidence.", "Its electrons could fill whole bands, but these overlap the next by at least 1.21 eV."]}, "run_times": {"relaxation_and_ground_state": ["The learned potential PET-MAD, first guess at the structure, which DFT may not use (11 atoms): 12 s on 4 vCPUs (AMD EPYC).", "r²SCAN single point, 7 runs: from 7 s (11 atoms, 144 k-points, spin-polarised, light settings) to 16 s (22 atoms, 64 k-points, spin-polarised, light settings) on 4 vCPUs (AMD EPYC), summing to 78 s.", "r²SCAN single point, 8 runs (spin-polarised): from 9 s (22 atoms, 64 k-points, light settings) to 34 s (22 atoms, 288 k-points) on 16 vCPUs (AMD EPYC), summing to 2.3 min.", "r²SCAN relaxation, 3 runs (spin-polarised): from 14 s (11 atoms, 243 k-points, 6 steps) to 57 s (22 atoms, 288 k-points, 5 steps) on 16 vCPUs (AMD EPYC), summing to 2.0 min.", "r²SCAN single point (11 atoms, 128 k-points, spin-polarised, light settings): 64 s on 4 vCPUs (AMD EPYC).", "r²SCAN single point with band energies (11 atoms, 576 k-points, bands at 106 k-points, spin-polarised): 17 s on 16 vCPUs (AMD EPYC).", "Together these used 84 vCPU-minutes."]}}